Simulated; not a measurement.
{"formula": "TiTaMoO6", "space_group": "P-31c", "property": "effective masses", "method": {"name": "r²SCAN+U without spin–orbit coupling or phonons, as the bare bands' conductivity masses, averaged over each edge's carriers at 300 K", "program": "The DFT code and BoltzTraP2 26.3.1"}, "notes": ["A carrier's mass is the harmonic mean over directions.", "The distance to the next band is the least at one k-point, among the states within 0.1 eV of the edge.", "Spin–orbit coupling on its heavy atoms can change the masses markedly.", "The moments are held in their order, which a real crystal may have lost at 300 K. Another order, even of nearly the same energy, can halve or double a heavy mass.", "These masses can depend strongly on the U, and with the same U two codes differed by a quarter in one of our tests. Real carriers in such a crystal may hop as small polarons, which are left out.", "Coordinates of k are in the reciprocal axes of the conventional cell.", "The remaining notes are on the crystal's structure and ground state.", "The gap in r²SCAN+U may be too narrow, but a U on Mo or W can also open a gap in a crystal that is really a metal.", "r²SCAN+U can choose the wrong magnetic order, or give one to a crystal that really has none."], "caution": "Some of these results are doubtful; see the notes after them.", "structure": {"cell": {"a": 5.135, "c": 8.986}, "sites": [["Ti", "2c", "1/3", "2/3", 0.25], ["Ta", "2d", "2/3", "1/3", 0.25], ["Mo", "2b", 0, 0, 0], ["O", "12i", 0.0027, 0.3504, 0.1335]], "relaxed_in": "r²SCAN+U (U = 1.4 eV on Ti and 2.7 eV on Mo)", "starting_structure": "a calculated one from the Alexandria database"}, "values": {"electron_mass_mₑ": 1.8, "electron_masses_by_direction_mₑ": {"in the ab plane": 1.7, "along c": 2.1}, "electron_density_of_states_mass_mₑ": 7.5, "effective_density_of_conduction_states_at_300_K_per_cm3": 5.2e+20, "conduction_bottom_at": "near k = (0.25, −0.13, 0.33)", "distance_to_the_next_conduction_band_of_its_spin_eV": 0.0, "hole_mass_mₑ": 17, "hole_masses_by_direction_mₑ": {"in the ab plane": 18, "along c": 15}, "hole_density_of_states_mass_mₑ": 24, "effective_density_of_valence_states_at_300_K_per_cm3": 2.9e+21, "valence_top_at": "near k = (0.46, −0.21, 0.2)", "distance_to_the_next_valence_band_of_its_spin_eV": 0.1}, "ground_state": {"method": "r²SCAN+U", "program": "dft", "energy_above_hull_meV_per_atom": 42, "magnetic_order": "antiferromagnetic"}, "notes_on_the_results": {"notes": ["HSE06 puts the conduction bottom near k = (0.31, −0.16, 0.4), so the electrons' masses may differ from these.", "HSE06 puts the valence top at L, so the holes' masses may differ from these."], "on_the_method": {"known_error": "We have no test on magnets or on bands as narrow as its holes', whose masses depend strongly on the functional and the U, and whose real carriers often hop as small polarons."}}, "run_times": {"this_property": ["r²SCAN+U single point with band energies, 6 runs (18 atoms, 320 k-points, spin-polarised): from 15 s (bands at 2 k-points) to 58 s (bands at 320 k-points) on 16 vCPUs (AMD EPYC), summing to 3.7 min.", "BoltzTraP2, band interpolation and Boltzmann transport (18 atoms, 16 bands, 580 irreducible k-points): 12 s on 4 vCPUs (Intel Xeon).", "Together these used 60 vCPU-minutes."]}}